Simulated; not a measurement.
{"formula": "Cs2LiNp3S8", "space_group": "P1", "property": "refractive index and optical absorption", "method": {"name": "r²SCAN+rVV10 by independent particles, moved to HSE06's gap, without excitons, local fields, phonons or spin–orbit coupling", "program": "dft", "known_error": "We have no test on magnets, and in our tests on 54 other crystals with direct gaps over 1.2 eV, it missed the refractive index measured below the gap by 3% on average."}, "notes": ["Spin–orbit coupling, which is left out, splits a partly filled f shell, and may change the gap and this spectrum markedly.", "The onsets share the error of HSE06's gap. We have no test on such magnets, and in our tests on four magnetic dioxides of actinides HSE06 missed the measured gap by 0.3 eV on average.", "Coordinates of k are in the reciprocal axes of the conventional cell.", "The remaining notes are on the crystal's structure and ground state.", "A partly filled 5f shell has several states in r²SCAN, and a calculation can end in one that is up to 0.1 eV per atom above the lowest, with another gap and another ranking of the magnetic orders. An order of the 5f electrons can distort a crystal far more here than it really does: in our tests it strained a cubic one by 3.5%.", "The ground state's moments on neptunium are the spins alone, without the orbital moments that spin–orbit coupling brings. The real moments on neptunium, and their order, may be quite different, or they may vanish.", "r²SCAN puts the filled 5f levels of neptunium too high and the empty ones too low, so the real gap may be much wider than r²SCAN's.", "r²SCAN+rVV10 can choose the wrong magnetic order, or give one to a crystal that really has none."], "caution": "Some of these results are doubtful; see the notes after them.", "values": {"refractive_index_at_long_wavelengths": 2.34, "electronic_permittivity": 5.49, "refractive_index_at_589_nm": 2.33, "refractive_index_at_589_nm_by_polarisation": {"at 27° from b": 2.01, "nearly perpendicular to the ab plane": 2.18, "at 4° from a": 2.76}, "birefringence_at_long_wavelengths": 0.413, "birefringence_at_589_nm": 0.748, "abbe_number": null, "onset_of_direct_absorption_at_1_per_μm_eV": 1.52, "onset_above_band_gap_eV": 0.14, "onset_of_direct_absorption_at_10_per_μm_eV": 1.83, "direct_absorption_at_589_nm_per_μm": 9.2, "efficiency_of_an_ideal_solar_cell_0.5_μm_thick_by_direct_absorption_percent": 28.0}, "structure": {"cell": {"a": 7.929, "b": 7.943, "c": 8.476, "alpha": 89.88, "beta": 76.59, "gamma": 60.14}, "sites": [["Cs", "1a", 0, 0, 0], ["Cs", "1a", 0.3147, 0.3442, 0.0047], ["Li", "1a", 0.1508, 0.4243, 0.5098], ["Np", "1a", 0.1635, 0.9187, 0.4909], ["Np", "1a", 0.6594, 0.4224, 0.4969], ["Np", "1a", 0.6595, 0.9181, 0.4971], ["S", "1a", 0.0369, 0.2271, 0.3259], ["S", "1a", 0.0451, 0.7311, 0.3273], ["S", "1a", 0.2739, 0.1076, 0.6649], ["S", "1a", 0.2817, 0.6169, 0.6663], ["S", "1a", 0.5555, 0.7206, 0.3167], ["S", "1a", 0.5658, 0.2249, 0.3267], ["S", "1a", 0.7498, 0.6164, 0.6683], ["S", "1a", 0.7679, 0.1177, 0.6742]], "relaxed_in": "r²SCAN+rVV10", "starting_structure": "a calculated one from the Alexandria database"}, "ground_state": {"method": "r²SCAN+rVV10", "program": "dft", "energy_above_hull_meV_per_atom": 75, "magnetic_order": "ferromagnetic", "kind_of_order_is_decided_in_this_method": false}, "notes_on_the_results": {"notes": ["Every transition is moved up by 0.84 eV, which makes the least direct gap 1.52 eV, as in HSE06. The band gap in HSE06 is 1.38 eV, and without phonons nothing is absorbed between the two.", "The transition across r²SCAN+rVV10's least direct gap, at a point near k = (0.27, −0.36, 0.38), is weak: its Kane energy 2|p|²/m is 0.01 eV, as a mean over polarisations. The first transition at that point whose mean Kane energy is 1 eV or more lies 2.73 eV higher.", "Some polarisation reaches 1 per μm at 1.52 eV, and at 1.83 eV all of them do, a spread of 0.31 eV. The first polarisation lies nearly perpendicular to the ac plane and the last perpendicular to the ab plane, 82° apart.", "Up to 9 eV, the mean ε₂, smoothed by 0.1 eV, has peaks of 2.7 at 1.8 eV, 4.3 at 5.2 eV and 4.7 at 8.5 eV.", "Light of 589 nm lies above the direct gap, so the index there is the real part of a complex one, which we haven't tested and which can change fast with the wavelength. The mean index doesn't rise from 656 nm to 486, where it is 2.38 and 2.27, so it has no Abbe number.", "Sunlight (AM1.5G) offers 33.7 mA/cm² above the band gap of 1.38 eV, of which a film 500 nm thick on a mirror, with no reflection at its front, absorbs 28.2 by direct transitions. With only the radiative loss of a perfect absorber with that gap, a film's efficiency would be 28.0%. That is as uncertain as the absorption near the edge.", "The shift exceeds the gap that it corrects, so the strength of the absorption near the edge is uncertain. Where that absorption is strong, the index is uncertain too, even at long wavelengths. In a magnet one shift for all transitions is crude, and those within an ion's own shell, which colour many such crystals, are missing. With Np, spin–orbit coupling could lower the edge by anything from almost nothing to about 1.2 eV, and no value from this spectrum is corrected for that. If p, d or f levels of Np form a band edge, spin–orbit coupling mixes them, which can brighten a weak or forbidden transition, though not one that parity forbids, and can shrink the spread between polarisations. r²SCAN+rVV10 misplaces the f levels of Np, so the transitions from or to them are unreliable.", "The remaining notes are on the crystal's structure and ground state.", "The crystal's relaxation began in space group R3m with 14 atoms in the primitive cell, and didn't keep that symmetry."]}, "run_times": {"this_property": ["HSE06 single point with band energies (14 atoms, 18 k-points, bands at 8 k-points, spin-polarised): 19 min on 16 vCPUs (AMD EPYC).", "PBEsol+U single point, 2 runs (14 atoms, 8 k-points, spin-polarised): 47 s to 6.4 min each on 4 vCPUs (Intel Xeon).", "PBEsol+U search for the lowest filling of the orbitals (14 atoms, 8 k-points, spin-polarised, light settings): 11 min on 4 vCPUs (Intel Xeon).", "HSE06 single point with band energies, with its SCF unconverged, 2 runs (14 atoms, 18 k-points, bands at 8 k-points, spin-polarised): 1.7 to 2.9 min each on 16 vCPUs.", "r²SCAN+rVV10 single point with independent-particle optics, with its SCF unconverged, 2 runs (14 atoms, 100 k-points, 114 empty bands, spin-polarised): 5.0 to 6.7 min each on 16 vCPUs (AMD EPYC).", "r²SCAN+rVV10 single point with independent-particle optics (14 atoms, 100 k-points, 114 empty bands, k·p interpolation between the k-points, spin-polarised): 15 min on 32 vCPUs (AMD EPYC).", "r²SCAN+rVV10 single point with independent-particle optics (14 atoms, 100 k-points, 1 k-point for the optics, 59 empty bands, spin-polarised): 9.5 min on 16 vCPUs (AMD EPYC).", "Together these used 21 vCPU-hours."]}}